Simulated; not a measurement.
{"material": "MgIr₂ on AlGaN₂(0001)", "family": "contacts to nitride semiconductors", "design": {"semiconductor": "AlGaN2", "face": "(0001)", "contact": "MgIr2"}, "name": "MgIr₂ on AlGaN₂(0001)", "semiconductor": "AlGaN2", "semiconductor_face": "(0001)", "contact": "MgIr2", "contact_structure": "relaxed from COD 7222586", "contact_space_group": "P6_3/mmc", "spin": "none, so any magnetic order is left out", "terminating_element": null, "segregated_element": null, "method": "Periodic cells of alternating semiconductor and contact, each with two interfaces and its own orientation of the contact, which takes the strain. The learned potential PET-MAD chose each cell's endings and arrangement. Our DFT code then relaxed all but the semiconductor's middle in r²SCAN (PAW, 480 eV). A barrier joins r²SCAN's Fermi level to the bulk's HSE06 band edges through the electrostatic potential in that middle, with spin–orbit coupling in the valence edge. It is the named face's, and the interface energy is the mean of that face's and the opposite one's. The interface energy is against the bulk semiconductor and the strained contact, whose strain energy is the learned potential's, at the chemical potentials given, which are in the middle of any range that is left free, and against the pure element for any added atoms. That with no reservoir has each cell at the potentials that favour it least, of those that the two crystals allow with the difference between the two mixed elements held as given. A relaxation has settled once its forces are under 0.12 eV/Å and the next step promises under 0.03 eV, or once they are under 0.35 eV/Å and two steps have gained under 0.03 eV.", "check_against_measurements": {"summary": "This method failed its comparison with measurements on such contacts. Against published electron barriers of 13 contacts on GaN and AlN, it was 1.16 eV off (root mean square), though studies of n-type and p-type layers differ by more than that among themselves. Within one study, the difference between two contacts was 1.00 eV off, which is worse than the 0.42 eV of predicting none. AlGaN₂, BN, most compounds and interface energies are unchecked. That comparison came before the search was made to favour stoichiometric faces, and a rerun of most of its cases was still worse than predicting none. The calculated gaps of GaN and AlN are 3.15 and 5.61 eV, against a measured 3.43 (Liu et al., MRS Proceedings) and 6.02 (Physical Review B 82, 075208, 2010). So these values are this method's, and aren't known to be a real contact's.", "properties": {}}, "notes": ["with one cell, the barrier is that of the arrangement found, and another search could give a different one", "across this face the ordered alloy is a stack of pure planes, and each face is tried with only three of its four endings, so which parent compound's layer the contact meets, and a surplus of up to a plane, needn't be a preference", "on this polar face the barrier is rough, as the potential's slope in the semiconductor's middle is followed in a straight line to the face", "every interface is clean and at 0 K; the search lets the outer 3 to 4 Å of each crystal mix, which for a reactive metal can take up most or all of the contact, as that may be only 11 Å thick", "the search is short and can miss the lowest arrangement, and the barriers have no image lowering or band bending", "the k-mesh is shifted to leave out the zone's centre, so states at a band's very edge aren't sampled; a negative barrier means that the Fermi level lies in the band, and its size is rough", "VASP supplied the band edges' small steps from the k-mesh to the true extrema, and the spin–orbit shift", "the two mixed elements' chemical potentials differ as the energies of formation of AlN and GaN do, or as nearly as the contact allows", "in choosing the cells, any more or less N than a stoichiometric face has was priced at whichever end of the semiconductor's range of chemical potentials favours it least", "AlGaN₂ is an ordered crystal, which stands for the alloy with equal parts", "the search could add or remove outer atoms, so the element that meets the contact needn't be the one that usually ends this face"], "electron_barrier_eV": 2.05, "hole_barrier_eV": 2.14, "hse06_band_gap_eV": 4.18, "interface_energy_J_per_m2": 0.75, "interface_energy_with_no_reservoir_J_per_m2": 1.12, "values_are": "means over the cells", "cells_without_a_result": 0, "barrier_standard_error_eV": 0.27, "barrier_standard_error_is": "from the 0.27 eV by which such a contact's cells usually scatter", "chemical_potentials_against_the_elements_eV": {"Al": -2.6, "Ga": -0.65, "N": -0.65, "Mg": -0.48, "Ir": -0.24}, "cells": [{"contact_face": "(0001)", "contact_strains_percent": [5.5, 5.5], "area_angstrom2": 25.7, "formula": "Al12Ga15Ir15Mg10N27", "electron_barrier_eV": 2.05, "hole_barrier_eV": 2.14, "interface_energy_J_per_m2": 0.75, "rough_electron_barrier_at_the_opposite_face_eV": 0.92, "k_mesh": [6, 6, 1], "largest_force_eV_per_angstrom": 0.057, "relaxation_settled": true, "thickest_mixed_layer_angstrom": 0.0, "contact_atoms": 25, "contact_atoms_over_3.6_angstrom_from_the_semiconductors": 18, "structure_from_the_learned_potential": {"lattice_angstrom": [[0.0, 5.448, 0.0], [-4.718, -2.724, 0.0], [-1.59, -0.953, 39.275]], "species": ["Ir", "Ir", "Ir", "Mg", "Mg", "Mg", "N", "N", "N", "Ga", "Ga", "Ga", "N", "N", "N", "Al", "Al", "Al", "N", "N", "N", "Ga", "Ga", "Ga", "N", "N", "N", "Al", "Al", "Al", "N", "N", "N", "Ga", "Ga", "Ga", "N", "N", "N", "Al", "Al", "Al", "N", "N", "N", "Ga", "Ga", "Ga", "N", "N", "N", "Al", "Al", "Al", "N", "N", "N", "Ga", "Ga", "Ga", "Mg", "Ir", "Ir", "Ir", "Mg", "Ir", "Mg", "Ir", "Ir", "Ir", "Mg", "Ir", "Mg", "Ir", "Ir", "Ir", "Mg", "Ir", "Mg"], "cartesian_positions_angstrom": [[-3.217, 1.016, -14.244], [-0.841, 4.878, -14.251], [-0.657, 2.275, -14.244], [-3.142, 3.633, -12.932], [-1.571, 0.908, -12.075], [-4.715, 0.908, -11.948], [-1.543, 2.704, -10.63], [-0.033, -0.019, -10.629], [-3.146, 0.035, -10.627], [-1.617, -0.926, -9.839], [-3.137, 1.862, -9.839], [-4.682, -0.939, -9.839], [-1.579, -0.912, -7.908], [-4.712, -0.913, -7.908], [-3.144, 1.822, -7.909], [-0.002, -0.003, -7.308], [-3.146, 0.003, -7.308], [-1.569, 2.722, -7.308], [-3.147, 0.002, -5.435], [-0.002, -0.0, -5.435], [-1.573, 2.724, -5.435], [-4.718, -0.908, -4.75], [-1.574, 4.541, -4.75], [-3.146, 1.817, -4.75], [-4.718, -0.908, -2.798], [-1.573, 4.54, -2.798], [-3.145, 1.816, -2.798], [-3.145, 0.0, -2.226], [0.0, 0.0, -2.226], [-1.573, 2.724, -2.226], [-3.145, 0.0, -0.334], [0.0, 0.0, -0.334], [-1.573, 2.724, -0.334], [-4.718, -0.908, 0.334], [-1.573, 4.54, 0.334], [-3.145, 1.816, 0.334], [-4.718, -0.908, 2.3], [-1.573, 4.54, 2.3], [-3.145, 1.816, 2.3], [-3.145, 0.0, 2.872], [0.0, 0.0, 2.872], [-1.573, 2.724, 2.872], [-3.147, 0.001, 4.777], [-0.001, 0.001, 4.778], [-1.574, 2.725, 4.758], [-4.729, -0.9, 5.425], [-1.574, 4.529, 5.425], [-3.136, 1.822, 5.425], [-1.574, 4.517, 7.398], [-0.019, 1.83, 7.399], [-3.125, 1.826, 7.399], [-0.0, 0.001, 7.902], [-3.145, 0.0, 7.913], [-1.573, 2.725, 8.037], [-0.002, 0.002, 9.769], [-3.145, 0.001, 9.787], [-1.575, 2.724, 10.061], [-3.283, 1.74, 10.546], [-4.583, -0.983, 10.546], [-1.572, -0.751, 10.55], [-1.578, 2.719, 12.228], [-3.874, 1.465, 13.069], [-4.096, -1.401, 13.074], [-1.498, -0.136, 13.078], [-1.602, 2.662, 14.794], [-3.154, -0.051, 15.034], [-0.019, 5.391, 15.616], [-2.344, 3.961, 17.107], [-2.332, 1.385, 17.117], [-0.108, 2.678, 17.114], [-0.019, 5.398, 18.538], [-3.165, -0.047, 19.098], [-1.59, 2.68, 19.642], [-1.488, -0.051, 21.07], [-3.999, 1.404, 21.07], [-4.005, -1.495, 21.072], [-1.591, 2.677, 22.576], [-3.16, -0.051, 23.073], [-0.015, 5.403, 23.558]]}, "structure_relaxed_in_r2scan": {"lattice_angstrom": [[0.0, 5.448, 0.0], [-4.718, -2.724, 0.0], [-1.587, -0.938, 39.478]], "species": ["Ir", "Ir", "Ir", "Mg", "Mg", "Mg", "N", "N", "N", "Ga", "Ga", "Ga", "N", "N", "N", "Al", "Al", "Al", "N", "N", "N", "Ga", "Ga", "Ga", "N", "N", "N", "Al", "Al", "Al", "N", "N", "N", "Ga", "Ga", "Ga", "N", "N", "N", "Al", "Al", "Al", "N", "N", "N", "Ga", "Ga", "Ga", "N", "N", "N", "Al", "Al", "Al", "N", "N", "N", "Ga", "Ga", "Ga", "Mg", "Ir", "Ir", "Ir", "Mg", "Ir", "Mg", "Ir", "Ir", "Ir", "Mg", "Ir", "Mg", "Ir", "Ir", "Ir", "Mg", "Ir", "Mg"], "cartesian_positions_angstrom": [[-3.211, 0.973, -14.319], [-0.8, 4.905, -14.323], [-0.7, 2.3, -14.319], [-3.142, 3.637, -13.176], [-1.572, 0.906, -12.142], [-4.715, 0.909, -12.005], [-1.53, 2.702, -10.59], [-0.04, -0.025, -10.59], [-3.147, 0.047, -10.59], [-1.618, -0.924, -9.853], [-3.136, 1.864, -9.853], [-4.682, -0.939, -9.853], [-1.58, -0.91, -7.896], [-4.713, -0.914, -7.896], [-3.143, 1.824, -7.896], [-0.002, -0.003, -7.316], [-3.147, 0.003, -7.316], [-1.569, 2.724, -7.316], [-3.145, 0.003, -5.427], [-0.002, -0.001, -5.427], [-1.57, 2.723, -5.427], [-4.717, -0.909, -4.756], [-1.574, 4.539, -4.756], [-3.145, 1.817, -4.756], [-4.718, -0.908, -2.798], [-1.573, 4.54, -2.798], [-3.145, 1.816, -2.798], [-3.145, 0.0, -2.226], [0.0, 0.0, -2.226], [-1.573, 2.724, -2.226], [-3.145, 0.0, -0.334], [0.0, 0.0, -0.334], [-1.573, 2.724, -0.334], [-4.718, -0.908, 0.334], [-1.573, 4.54, 0.334], [-3.145, 1.816, 0.334], [-4.718, -0.908, 2.3], [-1.573, 4.54, 2.3], [-3.145, 1.816, 2.3], [-3.145, 0.0, 2.872], [0.0, 0.0, 2.872], [-1.573, 2.724, 2.872], [-3.146, -0.001, 4.766], [-0.0, -0.001, 4.77], [-1.573, 2.723, 4.746], [-4.73, -0.9, 5.432], [-1.576, 4.524, 5.431], [-3.132, 1.82, 5.431], [-1.578, 4.512, 7.387], [-0.02, 1.829, 7.389], [-3.124, 1.823, 7.387], [-0.002, -0.003, 7.904], [-3.146, -0.002, 7.927], [-1.575, 2.721, 8.071], [-0.001, -0.005, 9.747], [-3.146, -0.003, 9.785], [-1.574, 2.721, 10.065], [-3.306, 1.731, 10.585], [-4.572, -1.008, 10.578], [-1.564, -0.734, 10.585], [-1.573, 2.716, 12.25], [-3.869, 1.473, 13.083], [-4.072, -1.378, 13.07], [-1.498, -0.132, 13.082], [-1.594, 2.683, 14.87], [-3.148, -0.028, 15.05], [-0.014, 5.418, 15.672], [-2.337, 4.0, 17.156], [-2.34, 1.389, 17.162], [-0.079, 2.714, 17.153], [-0.01, 5.422, 18.617], [-3.159, -0.035, 19.153], [-1.583, 2.687, 19.676], [-1.505, -0.053, 21.143], [-3.984, 1.391, 21.144], [-3.98, -1.465, 21.145], [-1.587, 2.679, 22.632], [-3.159, -0.032, 23.197], [-0.016, 5.408, 23.549]]}}], "notes_on_the_results": {"notes": ["the search could add or remove atoms at the chemical potentials given, as if from a reservoir, and the interface energy includes what that gained; had the two crystals been their only source, with pure elements left over or the alloy's proportions shifted, the same cells would give 1.12 J/m², or less if those elements reacted in turn"]}, "run_times": ["structure search with the learned potential PET-MAD, 2 runs (79 to 186 atoms): 402 to 1,078 s each on 16 vCPUs (AMD EPYC).", "r²SCAN relaxation in our DFT code (79 atoms): 162 s on 16 vCPUs (Intel Xeon).", "r²SCAN single point in our DFT code (79 atoms): 319 s on 16 vCPUs (Intel Xeon)."]}